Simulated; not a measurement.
{"formula": "Li4FeIrO6", "space_group": "C2", "property": "magnetic ground state among collinear orders", "method": {"name": "r²SCAN+U (U = 2.5 eV on Fe)", "program": "The DFT code, and the DFT code for spin–orbit coupling, in r²SCAN's locally collinear form", "known_error": "On oxides and halides with a U in our tests, it told rightly whether a magnet has a net moment or is an antiferromagnet in 158 of 184, missed measured ordered moments by 0.3 μB on average, and gave an order to 10 of 11 that really have none. Its competing phases and elements may have used any of our builds. Put on one zero, their energies agreed within 0.13 meV per atom in nine of ten, but about one magnetic run in fifty ended in another state."}, "notes": ["The moments are spins alone, and a site's is that within a sphere whose radius is about 0.4 of its atom's shortest bond. That holds only a third to three quarters of a 4d or 5d ion's spin.", "A label such as O2 counts that element's sites, in the structure's order.", "The values with spin–orbit coupling rest on a further run, with no atom moved and the spins started along c. All the others leave it out.", "The magnetic orders were compared without spin–orbit coupling, which is strong on Ir, and can change which is lowest."], "caution": "Some of these results are doubtful; see the notes after them.", "structure": {"cell": {"a": 5.089, "b": 8.855, "c": 5.065, "beta": 109.37}, "sites": [["Li", "2a", 0, 0, 0], ["Li", "2a", 0, 0.3185, 0], ["Li", "2a", 0, 0.6658, 0], ["Li", "2b", 0, 0.1655, 0.5], ["Fe", "2b", 0, 0.8253, 0.5], ["Ir", "2b", 0, 0.4963, 0.5], ["O", "4c", 0.2304, 0.6606, 0.7384], ["O", "4c", 0.2405, 0.4895, 0.2737], ["O", "4c", 0.2487, 0.3373, 0.7336]], "relaxed_in": "r²SCAN+U (U = 2.5 eV on Fe)", "starting_structure": "a calculated one from the Open Quantum Materials Database"}, "values": {"magnetic_order": "antiferromagnetic", "kind_of_order_is_decided_in_this_method": true, "net_moment_μB_per_formula_unit": 0.0, "site_moments_μB": {"Fe": [3.93, -3.93], "Ir": [0.79, -0.79], "O2": [0.09, -0.09], "O3": [0.05, -0.05]}, "with_spin_orbit": {"sizes_of_spin_moments_μB": {"Fe": 3.94, "Ir": 0.7}}, "without_it_on_the_same_k_points": {"sizes_of_spin_moments_μB": {"Fe": 3.94, "Ir": 0.8}}, "list_of_orders": [{"order": "spins opposed in none of the Fe–Ir pairs at 2.89 Å, all at 2.97 Å, half of the Fe–Fe pairs at 5.08 Å and all at 5.11 Å", "energy_meV_per_magnetic_atom": -18.8}, {"order": "spins opposed in none of the Fe–Ir pairs at 2.89 Å, all at 2.97 Å, none of the Fe–Fe pairs at 5.08 Å and all at 5.11 Å", "energy_meV_per_magnetic_atom": -17.1}, {"order": "spins opposed in none of the Fe–Ir pairs at 2.89 Å, half at 2.97 Å, all of the Fe–Fe pairs at 5.08 Å and half at 5.11 Å", "energy_meV_per_magnetic_atom": -17.0}, {"order": "the ground state's order (spins opposed in all of the Fe–Ir pairs at 2.89 Å, all at 2.97 Å, half of the Fe–Fe pairs at 5.08 Å and none at 5.11 Å)", "energy_meV_per_magnetic_atom": -16.3}, {"order": "Fe opposed to Ir (spins opposed in all of the Fe–Ir pairs at 2.89 Å, all at 2.97 Å, none of the Fe–Fe pairs at 5.08 Å and none at 5.11 Å)", "energy_meV_per_magnetic_atom": -14.2}, {"order": "parallel spins", "energy_meV_per_magnetic_atom": 0}]}, "ground_state": {"method": "r²SCAN+U", "program": "The DFT code, and the DFT code for spin–orbit coupling, in r²SCAN's locally collinear form", "energy_above_hull_meV_per_atom": 18}, "notes_on_the_results": {"notes": ["By their coarse meshes of k-points, the list's energies can be several meV off.", "Spins are opposed in all of the Fe–Ir pairs at 2.91 Å and in all at 2.96 Å.", "This is the lowest state found from 13 collinear starts. The list's distances and energies, per Fe or Ir atom, are from rougher runs with fewer k-points, on the structure relaxed from parallel spins. With the two compared states relaxed and with the full k-points, this state lies 23 meV per Fe or Ir atom below parallel spins. The order that is lowest in the list has no final run to set against this one, so the pattern of the opposed spins is in doubt. The list leaves out further states, from −14.9 up.", "The electrons with a U may settle in several states, and this is the lowest that a search found in this cell.", "The crystal has moments on Ir, which has no U, and in our tests on such compounds so narrow a gap in r²SCAN+U was typically a seventh of HSE06's.", "That build's U acts on slightly different orbitals, and its runs started from the ground state's moments, but not from its filling of the orbitals. The two runs' gaps are 0.34 eV with the coupling and 0.28 eV without it. The gap with the coupling is given as it stands, so its difference from the ground state's own gap includes the change of PAW data. With the coupling, single spins ended up to 54° from their starting order and axis, so its changes include that.", "With spin–orbit coupling, Ir's spin density can point many ways within each atom, and r²SCAN has no unique form for that. The run with it takes the locally collinear form, which follows the spin's direction at each point. The gap and Ir's spin can depend strongly on that choice, and on the code. The projected form, which is the DFT code's default and takes only the spin along one axis, tends to give narrower gaps, and the multicollinear form wider ones. None is known to be the most accurate.", "The integral of the spin density's size, whatever its direction, is 5.84 μB per formula unit with the coupling and 6.01 without it."]}}